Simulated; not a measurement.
{"formula": "Cs5NaCl6", "space_group": "C2/m", "property": "Bader charges", "method": {"name": "r²SCAN+rVV10, with Bader's analysis of the density", "program": "our DFT code", "known_error": "In our tests on over 100 crystals, our DFT code's and VASP's mean charges of an element differed by 0.01 e in the median, and by about 0.3 e at most, in perchlorates, where our DFT code's match a calculation with all the electrons."}, "notes": ["A Bader charge is not an oxidation state: in a salt it's usually smaller, and in an alloy it also counts how the atoms share the space.", "Our own script averages the atoms' charges, and gives any maximum of the density on a bond between two like atoms of a non-metal or metalloid to those atoms.", "The remaining notes are on the crystal's structure and ground state.", "The gap of a halide in r²SCAN+rVV10 is typically 25 to 35% too narrow, by our tests."], "structure": {"cell": {"a": 8.273, "b": 14.195, "c": 8.169, "beta": 109.69}, "sites": [["Cs", "2a", 0, 0, 0], ["Cs", "4g", 0, 0.324, 0], ["Cs", "4h", 0, 0.1639, 0.5], ["Na", "2d", 0, 0.5, 0.5], ["Cl", "4i", 0.2819, 0, 0.7379], ["Cl", "8j", 0.2219, 0.3517, 0.7247]], "relaxed_in": "r²SCAN+rVV10", "starting_structure": "a calculated one from the Alexandria database"}, "values": {"mean_charges_e": {"Cs": 0.85, "Na": 0.9, "Cl": -0.86}, "mean_basin_volumes_Å3": {"Cs": 39.2, "Na": 10.9, "Cl": 39.2}}, "ground_state": {"method": "r²SCAN+rVV10", "program": "our DFT code", "energy_above_hull_meV_per_atom": 73, "magnetic_order": "none"}, "notes_on_the_results": {"notes": ["The basins leave out 2% of the cell, where the density is under 0.001 electrons per bohr³."]}, "run_times": {"this_property": ["Our DFT code, r²SCAN+rVV10 single point with Bader charges (12 atoms, 100 k-points): 23 s on 16 vCPUs (Intel Xeon)."]}}